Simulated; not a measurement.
{"formula": "TiNi6Cu", "space_group": "P4/mmm", "property": "magnetic moments under pressure", "method": {"name": "r²SCAN, from cells of slightly less and more volume with the shape and atoms relaxed, at 0 K", "program": "dft", "known_error": "In our tests of r²SCAN on three strongly magnetic metals, the net moment's fall with pressure was within 12% of the measured one in two of them, but three times too small in YFe₂, and in 29 crystals whose d ln m/d ln V was 1 or more, another meta-GGA found no magnetic order in half, and typically differed by a factor of two in the rest."}, "caution": "The crystal's structure or ground state is in some doubt; see the notes after the results.", "values": {"log_moment_slope_with_log_volume": 1.73, "hydrostatic_bulk_modulus_GPa": 207}, "structure": {"cell": {"a": 5.024, "c": 3.505}, "sites": [["Ti", "1a", 0, 0, 0], ["Ni", "2f", 0, 0.5, 0], ["Ni", "4k", 0.2529, 0.2529, 0.5], ["Cu", "1c", 0.5, 0.5, 0]], "relaxed_in": "r²SCAN", "starting_structure": "a calculated one from the Alexandria database"}, "ground_state": {"method": "r²SCAN", "program": "dft", "energy_above_hull_meV_per_atom": 42, "magnetic_order": "ferromagnetic"}, "notes_on_the_results": {"notes": ["With 2% less and more volume (steps of 0.02 in ln V), and the shape and atoms relaxed, in the same magnetic order, the pressure changes by +4.33 and −3.94 GPa, which is a bulk modulus of 207 GPa. Each 1% of volume changes a by 0.35% and c by 0.30%.", "The integral of the spin density's size, which is 0.37 μB per atom, changes by −3.44% when squeezed and by +3.50% when stretched, so d ln m/d ln V is 1.73. The net moment changes by −0.042 and +0.040 μB per formula unit.", "The remaining notes are on the crystal's structure and ground state.", "DFT often gives a metal weak moments that the real one lacks, so this one's may not be real."]}, "run_times": {"this_property": ["r²SCAN relaxation in a fixed cell, 5 runs (8 atoms, 980 k-points, spin-polarised): from 14 s (1 step) to 19 s (3 steps) on 16 vCPUs (AMD EPYC), summing to 84 s."]}}